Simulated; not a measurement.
{"formula": "RbKMg2Bi2", "space_group": "P4mm", "property": "refractive index and optical absorption", "method": {"name": "r²SCAN with spin–orbit coupling, by independent particles, with the shift that would give HSE06's gap without the coupling, and without excitons, local fields or phonons", "program": "dft", "known_error": "In our tests it missed 15 measured gaps of compounds of Tl, Pb or Bi by 0.4 eV on average, mostly too low, and eight refractive indices were 4% too high."}, "notes": ["Each transition is smeared by 0.1 eV, which limits how well an onset is placed.", "The remaining notes are on the crystal's structure and ground state.", "The ground state's two gaps alone don't show whether spin–orbit coupling has inverted the bands.", "Without spin–orbit coupling, the gap in r²SCAN+rVV10 of a compound of Pb, Bi or Po can be far wider than the real one, as it is in PbTe and Bi₂Te₃.", "With spin–orbit coupling a gap in r²SCAN+rVV10 is usually too narrow, unless the bands are inverted, so it needn't be nearer the real one than the gap without."], "caution": "Some of these results are doubtful; see the notes after them.", "structure": {"cell": {"a": 4.909, "c": 8.512}, "sites": [["Rb", "1a", 0, 0, 0], ["K", "1b", 0.5, 0.5, 0.2996], ["Mg", "2c", 0.5, 0, 0.6439], ["Bi", "1a", 0, 0, 0.4426], ["Bi", "1b", 0.5, 0.5, 0.8436]], "relaxed_in": "r²SCAN+rVV10", "starting_structure": "a calculated one from the Open Quantum Materials Database"}, "values": {"refractive_index_at_long_wavelengths": 3.08, "electronic_permittivity": 9.49, "refractive_index_at_589_nm": 3.55, "refractive_index_at_589_nm_by_polarisation": {"across c": 3.6, "along c": 3.44}, "birefringence_at_long_wavelengths": 0.193, "birefringence_at_589_nm": 0.158, "abbe_number": null, "onset_of_direct_absorption_at_1_per_μm_eV": 0.65, "onset_above_band_gap_eV": 0.23, "onset_of_direct_absorption_at_10_per_μm_eV": 1.86, "direct_absorption_at_589_nm_per_μm": 15, "efficiency_of_an_ideal_solar_cell_0.5_μm_thick_by_direct_absorption_percent": 9.4}, "ground_state": {"method": "r²SCAN+rVV10", "program": "dft", "energy_above_hull_meV_per_atom": 3, "magnetic_order": "none"}, "notes_on_the_results": {"notes": ["Every transition is moved up by 0.03 eV, which without the coupling would make the least direct gap 1.01 eV, as in HSE06. The coupling narrows r²SCAN's least direct gap by 0.54 eV, to 0.44 eV, which the shift makes 0.47 eV. It narrows r²SCAN's band gap by 0.55 eV, and the same change turns the 0.97 eV in HSE06 into 0.43 eV.", "Some polarisation reaches 1 per μm at 0.62 eV, and at 0.92 eV all of them do, a spread of 0.31 eV. By axis, it is first reached at 0.62 eV across c and 0.92 eV along c. In between, the strongest absorption falls back to 1.2 per μm, at 0.80 eV.", "Up to 7 eV, the mean ε₂, smoothed by 0.1 eV, has a peak of 15 at 3.3 eV.", "Light of 589 nm lies above the direct gap, so the index there is the real part of a complex one, which we haven't tested and which can change fast with the wavelength. The mean index rises by 0.1480 from 656 to 486 nm, for an Abbe number of 17.2, which doesn't count, since the crystal absorbs at or near those wavelengths.", "Sunlight (AM1.5G) offers 66.8 mA/cm² above the band gap of 0.43 eV, of which a film 500 nm thick on a mirror, with no reflection at its front, absorbs 58.2. With only the radiative loss of a perfect absorber with that gap, a film's efficiency would be 9.4%.", "Without the coupling, by the same functional and shift, absorption would reach 1 per μm at 1.11 eV, which is 0.14 eV above its band gap of 0.97 eV; the spread between polarisations would be 0.43 eV; at 589 nm the absorption would be 7.5 per μm and the index 3.57; a film's efficiency would be 26.6%.", "The coupling could be strong enough here to have inverted the bands, which this crystal's symmetry wouldn't show. If it has, this isn't an ordinary insulator's spectrum."]}, "run_times": {"this_property": ["r²SCAN single point, 2 runs (6 atoms): 8 s (75 k-points) and 14 s (192 k-points) on 4 vCPUs (Intel Xeon).", "r²SCAN single point with band energies, 6 runs (6 atoms, 128 k-points): from 5 s (bands at 6 k-points) to 22 s (bands at 73 k-points) on 4 vCPUs, summing to 71 s.", "HSE06 single point (6 atoms, 72 k-points): 9 s on 16 vCPUs (AMD EPYC).", "r²SCAN+SOC single point with band energies (6 atoms, 72 k-points, with a search for the band edges over many further k-points): 12 s on 16 vCPUs (Intel Xeon).", "r²SCAN+SOC ground state and band symmetries (6 atoms, 144 k-points): 34 s on 16 vCPUs (Intel Xeon).", "r²SCAN+SOC single point with independent-particle optics (6 atoms, 144 k-points, 9,216-point k-mesh for the optics, 140 bands): 6.6 min on 16 vCPUs (Intel Xeon).", "r²SCAN single point with independent-particle optics (6 atoms, 144 k-points, 9,216-point k-mesh for the optics, 70 bands): 45 s on 16 vCPUs (AMD EPYC).", "r²SCAN single point with independent-particle optics (6 atoms, 150 k-points, 75-point k-mesh for the optics, 70 bands, k·p interpolation between the k-points): 44 s on 4 vCPUs (Intel Xeon).", "Together these used 2.4 vCPU-hours."]}}